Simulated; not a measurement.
{"formula": "YBi2O4Br", "space_group": "P4/mmm", "property": "Seebeck coefficient against doping and temperature", "of": {"carriers": "electrons"}, "method": {"name": "Boltzmann equation at a constant relaxation time, on HSE06's bands with spin–orbit coupling, as our own script fitted them to its levels and r²SCAN's", "program": "The DFT code and BoltzTraP2 26.3.1", "known_error": "In our only tests with gaps over 1 eV in r²SCAN, on three oxides and TiCoSb, whose gaps reach 2.2 eV, it fell short of all 14 measured coefficients, typically by a third. Our checks add no k-points between the lines that a note describes, so a value can occasionally be off by several times what they show, above all where many bands cross near an edge, as in a supercell."}, "notes": ["Each mass is that of one parabolic band with as many electrons and the same conductivity or Seebeck coefficient.", "The values without an axis are for grains of all orientations side by side.", "While one sign of carrier conducts, the coefficient depends on how the relaxation time changes with energy, and not on its length. The second set of values has scattering in proportion to the density of states, which in doped crystals missed measurements by more, nearly always falling short, and sometimes had the wrong sign.", "The highest power factor is sought among the dopings of 10¹⁷ to 10²¹ per cm³ that give the coefficient the carriers' own sign, and leave the Fermi level within 0.5 eV of the gap.", "Doping only moves the Fermi level in the static crystal's bands, which is crude at 10²¹ per cm³. Phonon drag and polarons are left out, and whether the crystal can be so doped or so heated isn't calculated.", "The remaining notes are on the crystal's structure and ground state.", "The gap in r²SCAN is typically 20 to 30% too narrow, by our tests.", "With spin–orbit coupling a gap in r²SCAN is usually too narrow, so it needn't be nearer the real one than the gap without."], "caution": "Some of these results are doubtful; see the notes after them.", "values": {"net_doping_per_cm3": [1e+18, 1e+19, 1e+20, 1e+21], "seebeck_coefficient_microvolt_per_K": {"300 K": [-342, -159, -44, null], "600 K": [-433, -240, -86, null], "900 K": [-487, -292, -121, null]}, "seebeck_coefficient_with_scattering_by_density_of_states_microvolt_per_K": {"300 K": [-296, -120, -21, null], "600 K": [-382, -192, -46, null], "900 K": [-432, -238, -72, null]}, "seebeck_coefficient_by_axis_microvolt_per_K": {"a": {"300 K": [-343, -160, -45, null], "600 K": [-434, -242, -89, null], "900 K": [-490, -295, -126, null]}, "c": {"300 K": [-340, -157, -40, null], "600 K": [-428, -235, -75, null], "900 K": [-475, -280, -101, null]}}, "conductivity_over_relaxation_time_1e18_per_ohm_m_s": {"300 K": [0.094, 0.93, 8.2, null], "600 K": [0.09, 0.89, 8.0, null], "900 K": [0.085, 0.84, 7.7, null]}, "conductivity_over_relaxation_time_by_axis_1e18_per_ohm_m_s": {"a": {"300 K": [0.11, 1.1, 10, null], "600 K": [0.11, 1.1, 9.9, null], "900 K": [0.1, 1.0, 9.6, null]}, "c": {"300 K": [0.054, 0.53, 4.4, null], "600 K": [0.05, 0.49, 4.1, null], "900 K": [0.046, 0.45, 3.8, null]}}, "fermi_level_above_the_conduction_band_bottom_eV": {"300 K": [-0.04, 0.04, 0.23, null], "600 K": [-0.13, 0.0, 0.22, null], "900 K": [-0.25, -0.06, 0.2, null]}, "conductivity_mass_in_electron_masses": {"300 K": [0.3, 0.3, 0.34, null], "600 K": [0.31, 0.32, 0.35, null], "900 K": [0.33, 0.33, 0.37, null]}, "seebeck_mass_in_electron_masses": {"300 K": [0.31, 0.31, 0.32, null], "600 K": [0.31, 0.31, 0.33, null], "900 K": [0.32, 0.32, 0.33, null]}, "highest_power_factor_over_relaxation_time_1e10_W_per_m_K2_s": {"300 K": 2.4, "600 K": 6.5, "900 K": 11}, "doping_at_that_power_factor_per_cm3": {"300 K": 1e+19, "600 K": 4e+19, "900 K": 7e+19}, "seebeck_coefficient_at_that_power_factor_microvolt_per_K": {"300 K": -133, "600 K": -138, "900 K": -141}, "gap_of_these_bands_eV": 2.06}, "structure": {"cell": {"a": 3.879, "c": 9.26}, "sites": [["Y", "1a", 0, 0, 0], ["Bi", "2h", 0.5, 0.5, 0.2679], ["O", "4i", 0, 0.5, 0.1488], ["Br", "1b", 0, 0, 0.5]], "relaxed_in": "r²SCAN", "starting_structure": "a measured one from the Crystallography Open Database"}, "ground_state": {"method": "r²SCAN", "program": "dft", "energy_above_hull_meV_per_atom": 0, "magnetic_order": "none"}, "notes_on_the_results": {"notes": ["The bands are r²SCAN's, corrected by a fit to HSE06's own levels at 56 k-points. Near the edges the fit misses a point that is left out of it by about 3 meV, on average.", "The bands have a gap of 2.06 eV, against a gap of 1.59 eV in r²SCAN with spin–orbit coupling.", "Within 0.3 eV of their bottom, the conduction bands have minima at Γ (one valley).", "The sums count the calculated bands' states within 1.2 eV of the band edges, with BoltzTraP2's limit on the Fermi function's argument (fd._FD_XMAX) set to 60. For the second set, our script finds the mean squared velocity at each energy in bins of 0.005 meV, on up to eight randomly shifted k-meshes.", "BoltzTraP2 interpolated the bands from 689 k-points that symmetry leaves distinct, and misses further points near the edges by about 1 meV. The crystal's lattice planes lie up to 9.3 Å apart, so each k-point near a band edge was put on a line of 16 across the zone, at right angles to those planes. As a check, the sums were repeated with lines of half as many, and with a Fourier series that is smoother from one line to the next, each time with other random shifts. That changes the given tables of Seebeck coefficients and conductivities by 1% or less, with a coefficient's size taken as at least 86 μV/K and at most 500.", "A null Seebeck coefficient at one doping is where the Fermi level would lie over 0.5 eV beyond the gap, which wasn't calculated."]}, "run_times": {"this_property": ["r²SCAN+SOC single point with band energies, 3 runs (8 atoms, 72 k-points): from 8 s (bands at 47 k-points) to 15 s (bands at 113 k-points) on 16 vCPUs (AMD EPYC), summing to 32 s.", "r²SCAN+SOC single point with band energies, 2 runs (8 atoms, 72 k-points, bands at 10 k-points): 15 to 16 s each on 4 vCPUs (AMD EPYC).", "Gaussian-process model of a hybrid's correction to the bands, 3 runs: 1 to 2 s each on 4 vCPUs (AMD EPYC), summing to 4 s.", "HSE06+SOC single point with band energies, 2 runs (8 atoms, 36 k-points, light settings): 40 s (bands at 20 k-points) and 47 s (bands at 26 k-points) on 16 vCPUs (AMD EPYC).", "r²SCAN+SOC single point with band energies, 3 runs (8 atoms, 72 k-points, bands at 175 k-points): 34 to 44 s each on 16 vCPUs (Intel Xeon), summing to 1.9 min.", "BoltzTraP2, band interpolation and Boltzmann transport, 3 runs (8 atoms, 4 bands): from 12 s to 14 s (both of those: 689 irreducible k-points) on 4 vCPUs (AMD EPYC), summing to 39 s.", "BoltzTraP2, band interpolation and search for valleys (8 atoms, 4 bands, 170 irreducible k-points): 5 s on 4 vCPUs (AMD EPYC).", "Together these used 67 vCPU-minutes."]}}